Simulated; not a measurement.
{"formula": "Ti8C4N", "space_group": "R-3m", "property": "plasma frequency and Fermi velocity", "method": {"name": "r²SCAN", "program": "The DFT code and BoltzTraP2 26.3.1", "known_error": "In our tests on 28 metals, its plasma frequencies missed the measured ones by 13% in the median and were mostly too high, most of all in the magnets Fe and FeSn, at 1.7 and 2.6 times the measured."}, "notes": ["BoltzTraP2 interpolated the bands from 344 irreducible k-points. The sums over the Fermi surface are at 300 K, without spin–orbit coupling. The plasma frequency is Drude's, unscreened. All electrons are taken to have one mean free path λ, which isn't calculated. Correlations that make electrons heavier are left out."], "values": {"plasma_frequency_eV": 2.4, "rms_fermi_velocity_1e5_m_per_s": 2.64, "resistivity_times_mean_free_path_1e-16_ohm_m2": 24.7, "lowest_plasma_frequency_eV": 1.83, "highest_plasma_frequency_eV": 2.64, "resistivity_times_mean_free_path_along_best_axis_1e-16_ohm_m2": 20.5, "resistivity_times_mean_free_path_along_worst_axis_1e-16_ohm_m2": 42.1}, "structure": {"cell": {"a": 6.104, "c": 14.693}, "sites": [["Ti", "6c", 0, 0, 0.2553], ["Ti", "18h", 0.1616, 0.8384, 0.5872], ["C", "3a", 0, 0, 0], ["C", "9e", 0.5, 0, 0], ["N", "3b", 0, 0, 0.5]], "relaxed_in": "r²SCAN", "starting_structure": "a calculated one, made by putting other elements into a structure from the Materials Project or the Crystallography Open Database and relaxing it with the learned potential PET-OMat"}, "ground_state": {"method": "r²SCAN", "program": "dft", "energy_above_hull_meV_per_atom": 15, "magnetic_order": "none"}, "notes_on_the_results": {"notes": ["The plasma frequency is 2.64 eV in the ab plane and 1.83 along c, with a root mean square of 2.40. On their own k-mesh, these sums have 0.38 states per eV and atom at the Fermi level.", "The resistivity times λ is 20.5 × 10⁻¹⁶ Ω m² in the ab plane and 42.1 along c, with a harmonic mean of 24.7."]}, "run_times": {"this_property": ["r²SCAN single point with band energies, 5 runs (13 atoms, 7×7×7 k-mesh): from 8 s (bands at 65 k-points) to 14 s (bands at 344 k-points) on 16 vCPUs (AMD EPYC), summing to 56 s.", "BoltzTraP2, band interpolation and Boltzmann transport, 3 runs (13 atoms, 7 bands): from 2 s (65 irreducible k-points) to 6 s (146 irreducible k-points) on 4 vCPUs, summing to 13 s.", "Together these used 16 vCPU-minutes."]}}